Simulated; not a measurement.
{"formula": "ScZrPdAu", "space_group": "Pmm2", "property": "Bader charges", "method": {"name": "r²SCAN, with Bader's analysis of the density", "program": "our DFT code", "known_error": "In our tests on over 100 crystals, our DFT code's and VASP's mean charges of an element differed by 0.01 e in the median, and by about 0.3 e at most, in perchlorates, where our DFT code's match a calculation with all the electrons."}, "notes": ["A Bader charge is not an oxidation state: in a salt it's usually smaller, and in an alloy it also counts how the atoms share the space.", "Our own script averages the atoms' charges, and gives any maximum of the density on a bond between two like atoms of a non-metal or metalloid to those atoms.", "Electrons between the atoms, as in an electride, count as an atom's unless the density has a maximum there.", "The values leave out spin–orbit coupling.", "The remaining notes are on the crystal's structure and ground state.", "r²SCAN can give a metal moments that are too large, or that the real one lacks, and can choose the wrong order."], "caution": "The crystal's structure or ground state is in some doubt; see the notes after the results.", "structure": {"cell": {"a": 3.281, "b": 6.533, "c": 7.053}, "sites": [["Sc", "2g", 0, 0.2387, 0], ["Zr", "2g", 0, 0.2708, 0.4837], ["Pd", "1c", 0.5, 0, 0.2624], ["Pd", "1d", 0.5, 0.5, 0.2047], ["Au", "1c", 0.5, 0, 0.7222], ["Au", "1d", 0.5, 0.5, 0.7763]], "relaxed_in": "r²SCAN", "starting_structure": "a calculated one from the Alexandria database"}, "values": {"mean_charges_e": {"Sc": 1.61, "Zr": 1.47, "Pd": -1.53, "Au": -1.55}, "mean_basin_volumes_Å3": {"Sc": 10.9, "Zr": 15.0, "Pd": 23.8, "Au": 25.9}}, "ground_state": {"method": "r²SCAN", "program": "our DFT code", "energy_above_hull_meV_per_atom": 54, "magnetic_order": "antiferromagnetic"}, "notes_on_the_results": {"notes": ["The remaining notes are on the crystal's structure and ground state.", "The crystal's relaxation began in space group P4mm with 4 atoms in the primitive cell, and didn't keep that symmetry.", "The pattern of the opposed spins is in doubt, since the order that was lowest in rougher runs seems to lack a change of structure by which the ground state gained.", "Against the structure on which the magnetic orders were first compared, the lowest one's relaxation strains the crystal by up to 1.3% and shifts atoms by up to 0.27 Å."]}, "run_times": {"this_property": ["Our DFT code, r²SCAN single point with Bader charges (16 atoms, 768 k-points, spin-polarised): 3.2 min on 16 vCPUs (AMD EPYC)."]}}